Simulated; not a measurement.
{"formula": "MgAgP", "space_group": "F-43m", "property": "second-order optical susceptibility", "method": {"name": "r²SCAN perturbation theory to third order, for the electrons at low frequency with the ions held", "program": "The DFT code, with our own scripts for the figures over directions", "known_error": "The error of these figures isn't known, since our tests against measurement counted no such run."}, "notes": ["The response has local fields but no excitons, and keeps r²SCAN's own gap, which is about 0.5 eV on its k-mesh, though a mesh can miss the band edges.", "A direction in square brackets is a lattice vector's."], "caution": "Some of these results are doubtful; see the notes after them.", "structure": {"cell": {"a": 6.103}, "sites": [["Mg", "4a", 0, 0, 0], ["Ag", "4b", 0.5, 0.5, 0.5], ["P", "4c", 0.25, 0.25, 0.25]], "relaxed_in": "r²SCAN", "starting_structure": "a calculated one from the Alexandria database"}, "values": {"powder_d_pm_per_V": null, "largest_d_with_pump_and_harmonic_polarised_alike_pm_per_V": null}, "ground_state": {"method": "r²SCAN", "program": "dft", "energy_above_hull_meV_per_atom": 73, "magnetic_order": "none"}, "notes_on_the_results": {"notes": ["This run failed a check, so its figures are only in these notes, as calculated, and aren't given as values. In r²SCAN the least direct gap is only 0.47 eV, under our limit of 0.7 eV, below which a response of third order depends strongly on the gap, and may not be converged.", "d = χ⁽²⁾/2 in pm/V, with x, y and z along a, b and c: d₁₄ = +34.3, and symmetry gives the rest.", "Kurtz and Perry's root mean square over orientations, as for a powder, is 29.0 pm/V. With the pump and its harmonic polarised alike, d reaches 39.6 pm/V, along [111].", "The electrons' refractive index at low frequency is 3.442. Miller's ratio, the powder's d over the cube of the mean susceptibility of 10.8, is 0.023 pm/V. The run bounds its own numerical error at 0.06 pm/V in an entry of d.", "The remaining notes are on the crystal's structure and ground state.", "In r²SCAN, a gap as narrow as this crystal's is often half the real one, or less."]}, "run_times": {"this_property": ["r²SCAN DFPT Raman tensors and χ⁽²⁾ with their ground state (3 atoms, 6×6×6 k-mesh, 10×10×10 k-mesh for the density and further k-points of its own for the field's response): 33 s on 16 vCPUs (Intel Xeon)."]}}